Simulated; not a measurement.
{"formula": "CaCN2", "space_group": "R-3m", "property": "point defect", "of": {"defect": "Y on Ca's site"}, "method": {"name": "DD-RSH-CAM supercell at one k-point, with the atoms held where r²SCAN left them after a search in PBEsol, and corrected for its size", "program": "VASP 6.6.1, with our DFT code for the band gap and the permittivities, and pydefect 0.10.1 for the correction", "known_error": "Seventeen donors' levels were 0.19 eV from measured ones on average, but the six deeper than 0.1 eV were 0.4 off and the worst 1.7."}, "notes": ["Charges from +1 to −1 were calculated, in a supercell of 64 atoms whose images lie 9.8 Å apart. There, at one mean-value k-point, away from Γ, VASP relaxed nine defect structures with PBEsol, and then, with r²SCAN, the best at each charge that the defect held. A relaxation stops, often at its first step in the second functional, once it is predicted to gain under 4 meV more in the first or 8 meV in the second, and that gain is counted. One that runs out of steps may have up to 50 meV left. The size correction (after Kumagai and Oba) uses a static permittivity of 6.1 to 10.3 by axis.", "This Y has its usual valence at a charge of +1, so at −1 the last electrons may be trapped on the host's atoms beside it. Only the nearest neighbours are listed, so longer bonds may be left out.", "The remaining notes are on the crystal's structure and ground state.", "The gap in r²SCAN is typically 20 to 30% too narrow, by our tests."], "caution": "Some of these results are doubtful; see the notes after them.", "values": {"host_band_gap_eV": 6.25, "stable_charges": null, "transition_levels": [{"charges": "+1/-1", "above_valence_band_eV": null, "below_conduction_band_eV": null}]}, "structure": {"cell": {"a": 3.683, "c": 14.795}, "sites": [["Ca", "3a", 0, 0, 0], ["C", "3b", 0, 0, 0.5], ["N", "6c", 0, 0, 0.417]], "relaxed_in": "r²SCAN", "starting_structure": "a measured one from the Crystallography Open Database"}, "ground_state": {"method": "r²SCAN", "program": "our DFT code", "energy_above_hull_meV_per_atom": 0, "magnetic_order": "none"}, "notes_on_the_results": {"notes": ["VASP then ran DD-RSH-CAM on two of the defect's structures and on the perfect cell, with the atoms held. Those are the states that were stable in r²SCAN or might become so, and the hybrid hasn't tested any other charge. The valence-band top is the perfect cell's highest level, moved by r²SCAN's step from its k-point to the true top, and the gap of 6.2 eV is DD-RSH-CAM's by our DFT code. DD-RSH-CAM's share of exact exchange falls from 100% at short range to 31% at long range, which is the inverse of the crystal's electronic permittivity, and is half way between at 0.4 Å.", "As the Fermi level rises through the gap, the defect's charge seems to go from +1 to −1. (+1/−1) isn't settled: at a charge of 0, the search for a trapped electron found only one that has at most a quarter of its orbital on any one atom, and whose depth this method can't give. Such a carrier can still be a small polaron that one atom shares with its neighbours. By r²SCAN or r²SCAN+rVV10, with the self-interaction taken out, most that we examined had over two thirds of their orbital on seven atoms. Whatever that state's energy, the charges +1 and −1 cross 5.22 eV above the valence-band top and 1.02 eV below the conduction-band bottom, so the donor level is at least that deep. The charge of −1 may not be stable at all, since the state at a charge of 0 may lie lower.", "Counting from the valence-band top, the study from r²SCAN's energies, in HSE06's gap of 4.8 eV, has (+1/−1) unsettled at 4.00 eV.", "At a charge of +1, it has 6 N at 2.36 Å, where Ca had 6 N at 2.46 Å. At a charge of −1, it has 6 N at 2.28 to 2.68 Å and 1 C at 2.43 Å, where Ca had 6 N at 2.46 Å, and lies 0.4 Å off the site.", "At a charge of −1, DD-RSH-CAM leaves a force of 1.2 eV/Å, net of any in the perfect cell, on an atom, so that state might gain up to some tenths of an eV by relaxing."]}, "run_times": {"this_property": ["Our DFT code, r²SCAN DFPT permittivity and Born charges with their ground state (4 atoms, 196 k-points, further k-points of its own for the field's response): 7 s on 4 vCPUs (AMD EPYC).", "Our DFT code, RPA@r²SCAN dielectric matrix at one q-point with its ground state (4 atoms, 16 k-points, 520 empty bands, 150 eV screening cutoff): 4 s on 4 vCPUs (AMD EPYC).", "Our DFT code, DD-RSH-CAM single point (4 atoms, 108 k-points): 9 s on 16 vCPUs (AMD EPYC).", "Our DFT code, DD-RSH-CAM's screened stand-in single point with band energies (4 atoms, 108 k-points, bands at 3 k-points): 10 s on 16 vCPUs (AMD EPYC).", "Our DFT code, r²SCAN single point (4 atoms, 196 k-points): 3 s on 4 vCPUs (AMD EPYC).", "Our DFT code, HSE06 single point with band energies (4 atoms, 108 k-points, bands at 3 k-points): 8 s on 16 vCPUs (AMD EPYC).", "Our DFT code, r²SCAN single point with band energies (4 atoms, 320 k-points, bands at 4 k-points): 5 s on 4 vCPUs (AMD EPYC).", "Our DFT code, r²SCAN DFPT Γ-point phonons, permittivity and Born charges with their ground state (4 atoms, 196 k-points, further k-points of its own for the field's response): 13 s on 4 vCPUs (AMD EPYC).", "pydefect, finite-size charge corrections, 15 runs: 2 to 5 s each on 4 vCPUs, summing to 46 s.", "Its runs, timed or not, include those on the perfect crystal, and the semilocal search for the defect's structures."]}}